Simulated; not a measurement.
{"formula": "RbCrCl3", "space_group": "P-1", "property": "Raman spectrum", "method": {"name": "harmonic modes at Γ, from force constants by displacements in r²SCAN+U+rVV10, and Raman tensors by perturbation theory in PBEsol, with Placzek's formula for a powder's areas at 532 nm and 300 K, off resonance", "program": "The DFT code, with our own scripts for the modes, their symmetries and their areas", "known_error": "In our tests on 11 magnets with a gap, ten of them with a U, half of 62 measured Raman lines were met within 1.2%, and nine in ten within 3.8%."}, "notes": ["Strongest means of largest area. Widths aren't calculated, and a narrow line may stand taller.", "At third order the DFT code takes a magnet only in a GGA without a U, whose gap is usually far too narrow, and the response may then be several times too large. So the lines' areas, the permittivity and any longitudinal frequency are unsettled, and nothing that rests on them counts as a value.", "Only a few kinds of bond are examined in naming a mode's motion, so it may also stretch others.", "Scattering by magnons is left out.", "The remaining notes are on the crystal's structure and ground state.", "In our tests on five chlorides and bromides, the gap in r²SCAN with a U was up to 1.5 eV too narrow.", "r²SCAN+U+rVV10 can choose the wrong magnetic order, or give one to a crystal that really has none.", "With a U, an order of the d orbitals can distort a crystal far more than it really does."], "caution": "Some of these results are doubtful; see the notes after them.", "values": {"lines_allowed_by_symmetry": 12, "strongest_line_cm-1": null, "strongest_line_percent_of_area": null, "strongest_line_efficiency_1e-9_per_cm_per_sr": null, "total_efficiency_1e-9_per_cm_per_sr": null, "lines": [{"frequency_cm-1": 43, "symmetry": "Ag", "area_percent_of_strongest": null, "kinetic_energy_and_motion": "Rb 96%"}, {"frequency_cm-1": 55, "symmetry": "Ag", "area_percent_of_strongest": null, "kinetic_energy_and_motion": "Cl 97%"}, {"frequency_cm-1": 60, "symmetry": "Ag", "area_percent_of_strongest": null, "kinetic_energy_and_motion": "Rb 93%"}, {"frequency_cm-1": 70, "symmetry": "Ag", "area_percent_of_strongest": null, "kinetic_energy_and_motion": "Rb 90%"}, {"frequency_cm-1": 105, "symmetry": "Ag", "area_percent_of_strongest": null, "kinetic_energy_and_motion": "Cl 92%"}, {"frequency_cm-1": 124, "symmetry": "Ag", "area_percent_of_strongest": null, "kinetic_energy_and_motion": "Cl 94%"}, {"frequency_cm-1": 126, "symmetry": "Ag", "area_percent_of_strongest": null, "kinetic_energy_and_motion": "Cl 97%"}, {"frequency_cm-1": 129, "symmetry": "Ag", "area_percent_of_strongest": null, "kinetic_energy_and_motion": "Cl 99%"}, {"frequency_cm-1": 203, "symmetry": "Ag", "area_percent_of_strongest": null, "kinetic_energy_and_motion": "Cl 100%; stretches Cr–Cl"}, {"frequency_cm-1": 205, "symmetry": "Ag", "area_percent_of_strongest": null, "kinetic_energy_and_motion": "Cl 100%"}, {"frequency_cm-1": 238, "symmetry": "Ag", "area_percent_of_strongest": null, "kinetic_energy_and_motion": "Cl 100%; stretches Cr–Cl"}, {"frequency_cm-1": 274, "symmetry": "Ag", "area_percent_of_strongest": null, "kinetic_energy_and_motion": "Cl 100%; stretches Cr–Cl"}], "optical_modes_by_where_symmetry_allows_them": {"Raman": "12Ag", "infrared": "15Au"}, "mean_electronic_permittivity_in_PBEsol": null}, "structure": {"cell": {"a": 6.209, "b": 6.907, "c": 6.92, "alpha": 61.02, "beta": 89.94, "gamma": 87.79}, "sites": [["Rb", "2i", 0.246, 0.6665, 0.6636], ["Cr", "1a", 0, 0, 0], ["Cr", "1d", 0.5, 0, 0], ["Cl", "2i", 0.1975, 0.165, 0.6652], ["Cl", "2i", 0.2419, 0.1585, 0.1563], ["Cl", "2i", 0.3103, 0.6648, 0.1636]], "relaxed_in": "r²SCAN+U+rVV10 (U = 1 eV on Cr)", "starting_structure": "a calculated one from the Materials Project"}, "ground_state": {"method": "r²SCAN+U+rVV10", "program": "dft", "energy_above_hull_meV_per_atom": 0, "magnetic_order": "antiferromagnetic"}, "notes_on_the_results": {"notes": ["Those differ slightly, which adds to the error of any difference between the runs, and can by itself fail a check.", "Its lines under 50 cm⁻¹ aren't counted among the strongest, in the shares or in the efficiencies. They lie close to the laser's own line, and their areas go nearly as the inverse square of an unsure frequency. As calculated, and in percent of the strongest line above 50 cm⁻¹, the area is under 1 at 43 cm⁻¹.", "By the unsettled areas, the line of largest area above 50 cm⁻¹, at 129 cm⁻¹ and of symmetry Ag, has an efficiency of 7706 × 10⁻⁹ per cm and steradian, and 56% of the area of all the lines above 50 cm⁻¹. Together, they have 13642 × 10⁻⁹ per cm and steradian.", "In the vibration at 129 cm⁻¹, with the largest move of an atom taken as 0.1 Å, the first-order changes of length include −0.04 to +0.09 Å for Cr–Cl (2.39 to 2.73 Å long, and changing most at 2.73) and −0.10 to +0.05 Å for Rb–Cl (3.34 to 3.86 Å long, and changing most at 3.34).", "For the three strongest lines above 50 cm⁻¹ by the unsettled areas, the sites with at least 15% of the kinetic energy are: Cl3 (52%) and Cl1 (37%) in the Ag line at 129 cm⁻¹; Cl2 (36%), Cl3 (33%) and Cl1 (31%) in the Ag line at 274 cm⁻¹; Cl2 (58%), Cl1 (23%) and Cl3 (16%) in the Ag line at 126 cm⁻¹. An element's sites are numbered in the structure's order.", "With a least direct gap of only 0.53 eV in PBEsol, the Raman strengths are rough, and in our test a gap of 1.2 eV gave ZnO the wrong strongest line. They grow fast as a gap narrows, so any error in the gap shows in them, and a laser of 2.33 eV that is near the real gap, or above it, gives other strengths, by resonance.", "In its harmonic spectrum, by frozen waves, a mode at Γ or on the zone's boundary is too soft, beside the calculation's noise, to be sure of its frequency or that it's real.", "The remaining notes are on the crystal's structure and ground state.", "The crystal's relaxation began in space group C2/m with 10 atoms in the primitive cell, and didn't keep that symmetry."]}, "run_times": {"this_property": ["r²SCAN+U+rVV10 finite-difference Γ-point phonons with their ground state (20 atoms, 32 k-points, spin-polarised): 7.4 min on 16 vCPUs (AMD EPYC).", "PBEsol single point (20 atoms, 24 k-points, spin-polarised): 4 s on 16 vCPUs (AMD EPYC).", "PBEsol DFPT Raman tensors and χ⁽²⁾ with their ground state (20 atoms, 32 k-points, 144-point k-mesh for the field's response in a reduced basis, spin-polarised): 62 min on 32 vCPUs (Intel Xeon).", "PBEsol single point, 2 runs (20 atoms, spin-polarised): 18 s (72 k-points) and 21 s (24 k-points) on 16 vCPUs.", "PBEsol single point with band energies, 2 runs (20 atoms, 72 k-points, spin-polarised): 36 s (bands at 156 k-points) and 40 s (bands at 31 k-points) on 16 vCPUs.", "Together these used 35 vCPU-hours."]}}